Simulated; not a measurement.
{"formula": "Sn2O(SO4)", "space_group": "P-42_1c", "property": "Mössbauer parameters", "of": {"nucleus": "119Sn"}, "method": {"name": "r²SCAN", "program": "dft", "known_error": "In our tests its isomer shifts missed 27 measured ones by 0.12 mm/s on average, and its splittings were typically a quarter off, and too large for tin(II)."}, "notes": ["The parameters are for atoms at rest. Velocities are for the γ ray of 23.87 keV. The splitting has the sign of eQVzz, for the excited level's tabulated quadrupole moment Q of −132 mb (Stone, IAEA, INDC(NDS)-0833, 2021). A site's number counts its element's sites in the structure's order.", "The isomer shift is against CaSnO₃ or SnO₂, from the density at the nucleus by a straight line that is fitted to the measured shifts of 27 sites. How well it ranks similar crystals hasn't been tested.", "Spin–orbit coupling is left out, which can move the gradients at and beside Sn. In our tests it moved some heavy elements' by next to nothing, and Bi's in Bi₂Se₃ by over half.", "The remaining notes are on the crystal's structure and ground state.", "The gap in r²SCAN is typically 20 to 30% too narrow, by our tests."], "caution": "The crystal's structure or ground state is in some doubt; see the notes after the results.", "values": {"sites": {"Sn1": {"isomer_shift_mm_per_s": 3.58, "quadrupole_splitting_mm_per_s": 2.35, "Vzz_1e21_V_per_m2": -28.1, "asymmetry": 0.23, "Vzz_axis": "at 30° to its shortest bond (to O)"}, "Sn2": {"isomer_shift_mm_per_s": 3.55, "quadrupole_splitting_mm_per_s": 2.31, "Vzz_1e21_V_per_m2": -27.8, "asymmetry": 0.12, "Vzz_axis": "at 25° to its shortest bond (to O)"}}, "mean_isomer_shift_mm_per_s": 3.56}, "structure": {"cell": {"a": 10.979, "c": 8.974}, "sites": [["Sn", "8e", 0.005, 0.1618, 0.1337], ["Sn", "8e", 0.0154, 0.2896, 0.757], ["S", "8e", 0.2072, 0.7925, 0.5078], ["O", "8e", 0.0169, 0.1266, 0.8881], ["O", "8e", 0.102, 0.8322, 0.5989], ["O", "8e", 0.1521, 0.321, 0.438], ["O", "8e", 0.1583, 0.7151, 0.0055], ["O", "8e", 0.1653, 0.1871, 0.65]], "relaxed_in": "r²SCAN", "starting_structure": "a calculated one from the Materials Project"}, "ground_state": {"method": "r²SCAN", "program": "dft", "energy_above_hull_meV_per_atom": 164, "magnetic_order": "none"}, "notes_on_the_results": {"notes": ["By Löwdin's projections, Sn1's valence shell holds 1.77 s and 1.29 p electrons, of which the p orbital along the axis of Vzz holds 0.62 electrons, and the two across it 0.34 each on average; Sn2's valence shell holds 1.78 s and 1.23 p electrons, of which the p orbital along the axis of Vzz holds 0.59 electrons, and the two across it 0.32 each on average. These counts move charge from anions to cations, so they compare only between sites with like neighbours, and to about 0.03 electron. In our tests such counts followed large changes of a gradient, but not always those of about 10%. In a few test crystals an s electron was worth about +3.6 mm/s of shift, and a p electron −0.4.", "The remaining notes are on the crystal's structure and ground state.", "Learned potentials relaxed some other structures of this formula and put them higher, and DFT didn't calculate them, so one may still be lower."]}, "run_times": {"this_property": ["r²SCAN single point with electric field gradients (64 atoms, 54 k-points): 58 s on 16 vCPUs (AMD EPYC).", "r²SCAN single point (64 atoms, 54 k-points): 83 s on 16 vCPUs (AMD EPYC).", "Together these used 38 vCPU-minutes."]}}